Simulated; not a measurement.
{"material": "amorphous Al₆₅Si₃₅ oxide", "family": "amorphous high-κ oxides", "design": {"base": "Al", "second": "Si", "second_percent": 35, "third": null, "third_percent": 0, "fourth": null, "fourth_percent": 0, "nitrogen": 0}, "nominal_atomic_percent": {"Al": 24.3, "O": 62.62, "Si": 13.08}, "method": "One cell of this glass, which learned potentials quenched from the melt and DFT then relaxed. One cell's values scatter about the glass's. Springs kept the hot anions from pairing. So fast a quench leaves more disorder than a real glass has, and the composition may really crystallise or unmix. VASP then calculated the cells in r²SCAN+rVV10 at one k-point, without spin. A cell counts as relaxed if no force is over 0.15 eV/Å. A learned potential proposes how the ions follow a strain or a field, and directions in which it slides are pinned. That can leave one cell's modulus a fifth too high. The moduli are Voigt's averages, an upper bound. Neighbours are counted within 1.32 times the cation's usual distance to its three nearest anions, and their means are over the cations. The mean bond length averages each kind of bond's median. The formation energy is from the elements' crystals and molecules, whose runs had their own cutoff and k-meshes, with no correction. The electrons' responses are plain r²SCAN's. The spectrum is of independent electrons on a finer mesh, with the empty bands raised by HSE06's shift. Tauc's line is fitted where α is 30,000 to 200,000 per cm, and no gap is given where it ends well below the cells' lowest transitions. The index is at 633 nm, from ε∞ in a finite field, with that spectrum's dispersion.", "check_against_measurements": {"summary": "Against measurements on dense films and bulk glasses of oxides and oxynitrides, this method's mean error, and its root-mean-square error in a change, were: density 1% low and 5% (45 cases); Young's modulus 18% low and 21% (29 cases); index 1% high and 3% (34 cases); dielectric constant κ 3% low and 37% (76 cases); Tauc gap 13% low and 23% (31 cases, and 1 with no value). Over amorphous materials of all sorts, they were 1% high and 2% for 50 bond lengths, and 1% high and 13% for 53 coordination numbers. No formation energy or thermal conductivity was compared.", "properties": {"density": {"bar": "met", "least_change_taken_as_resolved": "12%"}, "Young's modulus": {"bar": "missed, with an error in a change of 21% (23% among films), against a bar of 11% and 64% for predicting no change", "least_change_taken_as_resolved": "26%"}, "refractive index": {"bar": "missed, with an error in a change of 4.1% among films, against a bar of 3.5% and 19% for predicting no change", "least_change_taken_as_resolved": "7%"}, "dielectric constant κ": {"bar": "missed, with an error in a change of 37% (45% among films), against a bar of 15% and 90% for predicting no change", "least_change_taken_as_resolved": "57%"}, "Tauc gap": {"bar": "missed, with an error in a change of 23%, against a bar of 9% and 39% for predicting no change", "least_change_taken_as_resolved": "26%"}, "mean bond length": {"bar": "missed, with an error in a change of 2.7% among films, against a bar of 2% and 22% for predicting no change", "least_change_taken_as_resolved": "4%"}, "mean coordination number": {"bar": "missed, with an error in a change of 13% (15% among films), against a bar of 10% and 69% for predicting no change", "least_change_taken_as_resolved": "17%"}}}, "atoms_in_the_cell": {"Al": 24, "O": 62, "Si": 13}, "density_g_per_cm3": 2.914, "youngs_modulus_gpa": 119.142, "mean_coordination": 4.378, "mean_bond_length_angstrom": 1.754, "formation_energy_ev_per_atom": -3.099, "static_dielectric_constant": 6.674, "refractive_index": 1.618, "tauc_gap_ev": 6.093, "bulk_modulus_gpa": 72.498, "shear_modulus_gpa": 48.586, "electronic_dielectric_constant": 2.585, "hse06_gap_between_levels_at_gamma_ev": 5.791, "failures": [], "structure_from_the_learned_potential": {"cubic_cell_side_angstrom": 10.475, "positions_angstrom": {"Al": [[6.701, 0.875, 2.125], [3.663, 9.807, 8.961], [10.153, 1.643, 5.902], [1.91, 6.009, 4.745], [4.026, 7.253, 9.647], [9.572, 1.563, 2.639], [5.596, 1.954, 4.778], [0.014, 4.232, 3.805], [2.462, 5.839, 0.897], [7.546, 8.309, 2.724], [3.715, 0.839, 2.349], [2.668, 1.735, 9.651], [6.751, 8.514, 10.287], [5.621, 6.038, 1.101], [8.962, 1.557, 8.423], [0.102, 8.322, 6.723], [2.027, 6.302, 7.743], [9.036, 6.832, 5.043], [0.444, 9.744, 4.473], [2.537, 2.749, 4.843], [1.9, 2.803, 1.999], [1.246, 7.803, 9.873], [1.962, 0.284, 6.952], [6.031, 6.97, 5.297]], "O": [[6.823, 1.047, 8.475], [2.585, 7.122, 3.488], [3.677, 7.172, 7.799], [9.606, 0.107, 9.064], [0.175, 2.973, 2.482], [8.233, 5.341, 5.716], [10.065, 8.331, 4.952], [2.451, 4.307, 1.525], [8.488, 1.164, 6.684], [1.031, 6.912, 1.086], [9.905, 0.594, 1.275], [1.127, 4.884, 7.256], [5.868, 1.079, 0.619], [2.051, 0.415, 8.703], [9.627, 3.196, 5.068], [10.287, 2.514, 7.629], [7.874, 2.303, 2.244], [5.417, 5.855, 9.71], [0.79, 7.655, 8.221], [8.492, 2.553, 9.747], [3.191, 5.385, 5.917], [3.603, 9.577, 2.425], [6.973, 2.969, 4.907], [4.244, 3.053, 5.305], [2.764, 1.579, 0.934], [10.17, 4.536, 9.339], [10.068, 0.803, 4.197], [7.312, 9.324, 7.135], [8.522, 4.493, 3.339], [5.651, 3.243, 9.58], [0.067, 5.917, 4.386], [7.777, 7.675, 9.184], [4.304, 1.061, 9.136], [0.971, 9.035, 2.708], [8.475, 4.623, 0.798], [7.575, 4.757, 8.713], [1.909, 7.435, 6.097], [6.433, 6.927, 6.991], [6.564, 7.545, 1.358], [2.769, 8.649, 9.944], [5.265, 1.368, 3.134], [5.199, 4.421, 7.36], [9.156, 7.713, 2.34], [7.365, 10.016, 2.954], [7.415, 7.448, 4.285], [2.229, 9.618, 4.661], [2.352, 6.173, 9.584], [9.035, 7.424, 6.864], [1.657, 1.762, 5.984], [2.636, 1.852, 3.343], [1.944, 3.174, 9.122], [6.189, 4.586, 1.916], [3.996, 6.682, 1.005], [5.549, 5.356, 4.832], [3.363, 9.597, 7.113], [10.38, 8.792, 0.251], [7.829, 9.771, 0.38], [4.57, 7.991, 5.298], [5.155, 8.771, 9.515], [0.396, 10.11, 6.466], [1.747, 4.181, 4.244], [5.848, 0.738, 5.968]], "Si": [[5.773, 1.635, 9.604], [3.473, 8.086, 6.435], [8.156, 3.998, 4.933], [4.593, 4.629, 5.865], [7.667, 3.983, 2.031], [0.081, 8.051, 1.753], [0.695, 3.764, 8.302], [5.961, 4.635, 8.757], [9.366, 10.135, 0.088], [7.623, 7.776, 7.606], [8.674, 4.142, 9.745], [7.042, 0.389, 6.943], [2.587, 8.727, 3.333]]}}, "structure_relaxed_by_dft": {"cubic_cell_side_angstrom": 10.453, "positions_angstrom": {"Al": [[6.686, 0.874, 2.131], [3.652, 9.792, 8.955], [10.131, 1.63, 5.893], [1.906, 5.995, 4.735], [4.018, 7.24, 9.619], [9.55, 1.553, 2.63], [5.576, 1.951, 4.773], [0.013, 4.226, 3.792], [2.456, 5.805, 0.87], [7.533, 8.295, 2.73], [3.706, 0.833, 2.338], [2.674, 1.752, 9.629], [6.734, 8.496, 10.279], [5.598, 6.029, 1.112], [8.918, 1.549, 8.407], [0.098, 8.311, 6.708], [2.035, 6.285, 7.696], [9.017, 6.818, 5.037], [0.455, 9.723, 4.456], [2.528, 2.744, 4.833], [1.889, 2.783, 1.998], [1.239, 7.775, 9.844], [1.946, 0.308, 6.967], [6.012, 6.962, 5.289]], "O": [[6.827, 1.062, 8.453], [2.591, 7.092, 3.478], [3.674, 7.184, 7.772], [9.584, 0.098, 9.03], [0.168, 2.968, 2.475], [8.21, 5.334, 5.716], [10.039, 8.32, 4.942], [2.449, 4.269, 1.483], [8.471, 1.151, 6.656], [1.03, 6.876, 1.074], [9.904, 0.592, 1.267], [1.072, 4.899, 7.215], [5.863, 1.075, 0.623], [2.038, 0.422, 8.711], [9.616, 3.189, 5.063], [10.249, 2.508, 7.618], [7.859, 2.298, 2.247], [5.412, 5.854, 9.693], [0.793, 7.638, 8.193], [8.475, 2.539, 9.749], [3.163, 5.37, 5.947], [3.609, 9.546, 2.397], [6.953, 2.962, 4.913], [4.228, 3.047, 5.302], [2.755, 1.567, 0.928], [10.174, 4.514, 9.348], [10.061, 0.802, 4.181], [7.284, 9.297, 7.135], [8.507, 4.484, 3.343], [5.646, 3.246, 9.573], [0.068, 5.909, 4.377], [7.754, 7.643, 9.182], [4.302, 1.065, 9.11], [0.976, 8.999, 2.699], [8.46, 4.625, 0.807], [7.578, 4.745, 8.692], [1.906, 7.431, 6.074], [6.409, 6.903, 6.982], [6.54, 7.536, 1.373], [2.757, 8.626, 9.921], [5.249, 1.361, 3.132], [5.201, 4.404, 7.344], [9.131, 7.684, 2.333], [7.377, 10.006, 2.96], [7.399, 7.433, 4.285], [2.243, 9.593, 4.642], [2.358, 6.149, 9.542], [9.014, 7.41, 6.857], [1.648, 1.771, 5.981], [2.622, 1.836, 3.34], [1.982, 3.184, 9.035], [6.165, 4.576, 1.922], [3.976, 6.667, 0.998], [5.507, 5.359, 4.814], [3.345, 9.603, 7.102], [10.362, 8.763, 0.248], [7.815, 9.75, 0.378], [4.57, 8.003, 5.277], [5.146, 8.763, 9.505], [0.4, 10.099, 6.448], [1.752, 4.177, 4.221], [5.817, 0.73, 5.96]], "Si": [[5.77, 1.638, 9.588], [3.461, 8.101, 6.406], [8.144, 3.986, 4.938], [4.574, 4.618, 5.863], [7.647, 3.977, 2.035], [0.08, 8.016, 1.744], [0.69, 3.762, 8.265], [5.962, 4.632, 8.742], [9.355, 10.111, 0.083], [7.602, 7.748, 7.603], [8.669, 4.129, 9.737], [7.025, 0.383, 6.921], [2.597, 8.698, 3.313]]}}, "run_times": ["melt and quench on the learned potential PET-MAD-S 1.6 (with VASP's single points, to correct its pressure), 6 runs (99 atoms): 2,760 to 6,524 s each on 4 vCPUs (AMD EPYC, Intel Xeon).", "r²SCAN+rVV10 relaxation in VASP, 6 runs (99 atoms): 201 to 383 s each on 16 vCPUs (AMD EPYC, Intel Xeon).", "r²SCAN response to a field in VASP, 4 runs (99 atoms): 445 to 1,262 s each on 16 vCPUs (AMD EPYC, Intel Xeon).", "r²SCAN+rVV10 force constants in VASP, 4 runs (99 atoms): 506 to 546 s each on 16 vCPUs (AMD EPYC).", "r²SCAN+rVV10 elastic constants in VASP, 6 runs (99 atoms): 587 to 885 s each on 16 vCPUs (AMD EPYC, Intel Xeon).", "HSE06 levels in VASP, 4 runs (99 atoms): 91 to 138 s each on 16 vCPUs (AMD EPYC, Intel Xeon).", "r²SCAN optical spectrum in VASP, 4 runs (99 atoms): 332 to 677 s each on 16 vCPUs (AMD EPYC)."]}